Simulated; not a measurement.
{"subject": "A step of wet etching: the Si–N bond of Si(NH₂)₂–NH in the ring Si(NH₂)₂NH(SiH₂NH)₃, attacked in water by H₃O⁺ (hydrolysis), with 3 further water molecules", "context": "The cluster is a free molecule that stands for one site of silicon nitride, with no lattice to hold it. The etchant is met in acid baths. Clusters and etchants are crossed systematically, so this needn't be a workable etch, and one step's rate isn't a film's etch rate.", "cluster_smiles": "N[Si:1]1(N)N[SiH2]N[SiH2]N[SiH2][NH:2]1", "etchant_smiles": "[OH3+:3]", "numbered_atoms": "1 is the centre, 2 leaves it, and 3 or an atom like it attacks. Protons on N, O, S and halogens are free to move, so the names are of the starting forms.", "total_charge": 1, "method": {"search": "A learned potential (OrbMol-v2), with a correction for the solvent that we fitted to DFT, searched at random for the complexes, intermediates and saddles, with protons passing directly or by way of the other molecules. It kept only paths on which the named etchant breaks the named bond, though a water may bind the centre too, and which leave the cluster's other bonds whole. So an attack by another of the molecules, on another bond or on a capping group may be faster. Most of that search ran on a quicker network that we taught to copy the potential, which then refined the lowest. All structures are closed shells, so no path by way of radicals, or of the solid's own electrons and holes, was searched.", "structures_and_vibrations": "B3LYP-D4 in PySCF, in a C-PCM continuum of water with SMD's radii (but at least 2 Å for metals), then converged the lowest candidates, followed each saddle downhill to both its ends by relaxations in short steps, and gave the vibrations, by differences of its forces. Its basis is def2-SVP on H to F, and def2-TZVP on heavier atoms without the main groups' f functions, with diffuse functions on N, chalcogens and halogens. Every structure, vibration and energy here is from DFT or beyond. ", "energies": "Final energies are single points by PySCF, in the def2-TZVPD basis with density fitting, in SMD's continuum of water at 25 °C, with SMD18's radii for Br and I and at least 2 Å for each metal. Elements past Kr have def2's scalar-relativistic core potentials, and there is no other relativity, no spin–orbit coupling and no counterpoise correction. The second continuum is C-PCM, with 1.2 times the van der Waals radii (1.32 Å for H, and at least 2.4 Å for metals) and no surface tensions. The values in a vacuum are on the same structures. There most ions with two or more negative charges don't bind their last electrons, which only the basis holds in. CCSD(T) is a composite estimate of its basis limit in a vacuum, with ωB97M-V's solvation energy added: Hartree–Fock in quadruple zeta, MP2's correlation extrapolated from triple and quadruple zeta (both by PySCF), and Psi4's DLPNO-CCSD(T) less its local MP2 in triple zeta, with its normal cut-offs, but for a tight one on pairs and looser ones on triples. The bases are jun-cc-pV(n+d)Z for H, B to F and Al to Cl, cc-pwCVnZ for the d block, and aug-cc-pwCVnZ less its highest diffuse shell for the heavier p block, with core potentials from Cu on. The d block's outer cores and the heavier p block's d shells are correlated, and other cores are frozen. On 14 small reactions of ours, the local approximation was 0.014 eV (0.6% of their mean size) from canonical CCSD(T) on average, and at most 0.04 eV (3%), and bound every complex a little too weakly.", "charges_and_bond_orders": "Charges, Wiberg's bond orders (both in intrinsic atomic orbitals) and frontier levels are ωB97M-V's in SMD. Atoms are numbered by their lines in that point's own structure, and angles are in degrees.", "free_energies": "A free energy adds to each method's energy the zero-point and thermal terms of a rigid rotor and harmonic oscillator, with Grimme's free-rotor entropy for soft modes, at 1 mol/L. Each state is the lowest arrangement that was found for it, with no symmetry number or entropy of conformers, so values are for one bond. Changes of conformer and of hydrogen bonds, the moves of protons away from an intermediate's centre or within the reactants' and products' complexes, and a metal's uptake of water are all taken to be fast.", "barriers_and_rates": "The barrier is the largest rise in free energy along the path, from the separate reactants, their complex, or any intermediate that is reached before that rise's top. B3LYP-D4, with estimated thermal terms, judges which minima off the path are so reached. But where such a minimum seemed deep enough to raise the barrier, and its way in lay within about 30 kJ/mol of that top, ωB97M-V at 25 °C settles it for all methods. Every method's barrier is along the path that is lowest by ωB97M-V, which needn't be its own lowest. Rates are Eyring's, with no tunnelling or recrossing. The continuum is that of pure water at 25 °C at every temperature, which is a rough stand-in for a hot or concentrated bath, and its own entropy is counted in the energy. Bringing molecules together costs a gas's entropy here, so a barrier from the separate reactants probably grows too fast with temperature, by roughly 15 kJ/mol in 100 K, and these rates give no reliable activation energy."}, "known_errors": "These calculations missed their check against measurements, in every method. On 31 measured rates of molecules in water, ωB97M-V's barriers are 13 kJ/mol (17%) off on average, which is over a hundredfold in rate. It orders 49 of 53 clearly different pairs of molecules' rates rightly, but its differences are about as far off as the measured ones are large. Against 19 etch rates of Si, Ge and their compounds, each taken as one site's barrier, it's 27 kJ/mol (30%) off, and orders only 16 of 21 clear pairs rightly, so it doesn't predict selectivities. Its 22 activation energies are 30 kJ/mol (51%) too low on average. No molecule tested an oxidation, fluoride's attack on Si, or any bond of Si or Ge but Si–O, and nothing tested HfO₂, ZrO₂, a low-k film or any III–V compound but AlN. For Si–N bonds, ωB97M-V's barriers are 38 kJ/mol (40%) too low on average against six etch rates of silicon nitride, and they wrongly make it faster than silica in dilute HF. Water's own path also runs in such a bath, so a barrier above water's doesn't mean that this etchant slows the step. In our own tests, three new searches in place of the one, with an earlier and less thorough way of following them up, moved 102 barriers by 4 kJ/mol (6%) on average, 13 of them by over 10, and by at most 26. Converging and vibrating the structures again in a triple-zeta basis on every atom moved 21 smaller cases' barriers by 1.2 kJ/mol (1.4%) on average, and by at most 4. The forces leave out the grid's response. Adding it, on a finer grid, moved 34 structures' free energies by 0.3 kJ/mol on average (0.4% of a typical barrier), and by at most 3.", "separate_reactants": {"about": "The zero of every level is the cluster alone at 1 mol/L, and the etchant together with its waters at 1 mol/L, each in the continuum.", "cluster": {"centre": "Si2", "centre's_charge": 1.73, "centre's_neighbours": [{"atoms": "Si2–N10", "group": "NH(Si), which leaves", "length_ang": 1.729, "bond_order": 0.75, "charge": -1.2, "hydrogen_bonds_accepted": 0}, {"atoms": "Si2–N1", "group": "NH₂", "length_ang": 1.718, "bond_order": 0.79, "charge": -1.05, "hydrogen_bonds_accepted": 0, "angle_from_the_leaving_atom": 104}, {"atoms": "Si2–N3", "group": "NH₂", "length_ang": 1.721, "bond_order": 0.82, "charge": -1.05, "hydrogen_bonds_accepted": 0, "angle_from_the_leaving_atom": 105}, {"atoms": "Si2–N4", "group": "NH(Si)", "length_ang": 1.73, "bond_order": 0.75, "charge": -1.19, "hydrogen_bonds_accepted": 0, "angle_from_the_leaving_atom": 118}], "highest_filled_eV": -9.228, "lowest_empty_eV": 0.846, "imaginary_modes_counted_as_real_per_cm": ["16i"]}, "etchant_with_its_waters": {"molecules": "H₃O⁺ + 3 H₂O", "highest_filled_eV": -12.24, "imaginary_modes_counted_as_real_per_cm": ["30i"]}}, "mechanism": "associative: the centre takes a new group, and the bond breaks afterwards", "lowest_path_found": [{"point": "the reactants' complex", "molecules": "Si₄H₁₅N₆⁺ + 4 H₂O", "free_energy_at_25_C_kJ_per_mol": {"ωB97M-V": -16.0, "PBE0-D3(BJ)": -24.5, "r²SCAN-D4": -18.7, "LC-ωPBE-D3(BJ)": -18.6, "ωB97M-V in C-PCM": -22.4}, "energy_without_thermal_terms_by_ωB97M-V_kJ_per_mol": -91.0, "centre": "Si2", "centre's_charge": 1.78, "centre's_neighbours": [{"atoms": "Si2–N10", "group": "NH(Si), which leaves", "length_ang": 1.698, "bond_order": 0.82, "charge": -1.19, "hydrogen_bonds_accepted": 0}, {"atoms": "Si2–N1", "group": "NH₂", "length_ang": 1.717, "bond_order": 0.82, "charge": -1.01, "hydrogen_bonds_accepted": 1, "angle_from_the_leaving_atom": 109}, {"atoms": "Si2–N3", "group": "NH₃", "length_ang": 1.832, "bond_order": 0.57, "charge": -0.8, "hydrogen_bonds_accepted": 0, "angle_from_the_leaving_atom": 107}, {"atoms": "Si2–N4", "group": "NH(Si)", "length_ang": 1.702, "bond_order": 0.83, "charge": -1.19, "hydrogen_bonds_accepted": 0, "angle_from_the_leaving_atom": 114}]}, {"point": "saddle 1", "what": "Between the two ends of its descents, Si2–O13 forms.", "unstable_mode_per_cm": "80i", "that_mode_mostly_changes": ["Si2–O13"], "free_energy_at_25_C_kJ_per_mol": {"ωB97M-V": 2.9, "PBE0-D3(BJ)": 0.7, "r²SCAN-D4": 4.3, "LC-ωPBE-D3(BJ)": -0.8, "ωB97M-V in C-PCM": 4.6}, "energy_without_thermal_terms_by_ωB97M-V_kJ_per_mol": -80.0, "centre": "Si2", "centre's_charge": 1.73, "centre's_neighbours": [{"atoms": "Si2–N10", "group": "NH(Si), which leaves", "length_ang": 1.719, "bond_order": 0.8, "charge": -1.18, "hydrogen_bonds_accepted": 0}, {"atoms": "Si2–N1", "group": "NH₂", "length_ang": 1.724, "bond_order": 0.82, "charge": -0.99, "hydrogen_bonds_accepted": 1, "angle_from_the_leaving_atom": 122}, {"atoms": "Si2–N3", "group": "NH₃", "length_ang": 1.9, "bond_order": 0.5, "charge": -0.77, "hydrogen_bonds_accepted": 0, "angle_from_the_leaving_atom": 96}, {"atoms": "Si2–N4", "group": "NH(Si)", "length_ang": 1.715, "bond_order": 0.78, "charge": -1.2, "hydrogen_bonds_accepted": 0, "angle_from_the_leaving_atom": 114}, {"atoms": "Si2–O13", "group": "OH₂", "length_ang": 2.293, "bond_order": 0.21, "charge": -0.74, "hydrogen_bonds_accepted": 0, "angle_from_the_leaving_atom": 85}]}, {"point": "intermediate 1", "what": "an adduct", "molecules": "Si₄H₁₇N₆O⁺ + 3 H₂O", "free_energy_at_25_C_kJ_per_mol": {"ωB97M-V": -9.7, "PBE0-D3(BJ)": -14.5, "r²SCAN-D4": -14.1, "LC-ωPBE-D3(BJ)": -15.1, "ωB97M-V in C-PCM": -12.5}, "energy_without_thermal_terms_by_ωB97M-V_kJ_per_mol": -99.5, "centre": "Si2", "centre's_charge": 1.72, "centre's_neighbours": [{"atoms": "Si2–N10", "group": "NH(Si), which leaves", "length_ang": 1.732, "bond_order": 0.77, "charge": -1.18, "hydrogen_bonds_accepted": 0}, {"atoms": "Si2–N1", "group": "NH₂", "length_ang": 1.739, "bond_order": 0.79, "charge": -1.0, "hydrogen_bonds_accepted": 1, "angle_from_the_leaving_atom": 122}, {"atoms": "Si2–N3", "group": "NH₃", "length_ang": 1.999, "bond_order": 0.43, "charge": -0.76, "hydrogen_bonds_accepted": 0, "angle_from_the_leaving_atom": 90}, {"atoms": "Si2–N4", "group": "NH(Si)", "length_ang": 1.74, "bond_order": 0.73, "charge": -1.19, "hydrogen_bonds_accepted": 0, "angle_from_the_leaving_atom": 117}, {"atoms": "Si2–O13", "group": "OH₂", "length_ang": 1.894, "bond_order": 0.41, "charge": -0.71, "hydrogen_bonds_accepted": 0, "angle_from_the_leaving_atom": 91}]}, {"point": "saddle 2", "what": "Between the two ends of its descents, H33 moves from O13 to O12.", "unstable_mode_per_cm": "478i", "that_mode_mostly_changes": ["O13–H33", "O12–H33"], "free_energy_at_25_C_kJ_per_mol": {"ωB97M-V": -5.7, "PBE0-D3(BJ)": -14.8, "r²SCAN-D4": -18.0, "LC-ωPBE-D3(BJ)": -13.3, "ωB97M-V in C-PCM": -7.2}, "energy_without_thermal_terms_by_ωB97M-V_kJ_per_mol": -84.6, "centre": "Si2", "centre's_charge": 1.71, "centre's_neighbours": [{"atoms": "Si2–N10", "group": "NH(Si), which leaves", "length_ang": 1.745, "bond_order": 0.74, "charge": -1.18, "hydrogen_bonds_accepted": 0}, {"atoms": "Si2–N1", "group": "NH₂", "length_ang": 1.754, "bond_order": 0.75, "charge": -1.0, "hydrogen_bonds_accepted": 1, "angle_from_the_leaving_atom": 119}, {"atoms": "Si2–N3", "group": "NH₃", "length_ang": 2.036, "bond_order": 0.41, "charge": -0.77, "hydrogen_bonds_accepted": 0, "angle_from_the_leaving_atom": 88}, {"atoms": "Si2–N4", "group": "NH(Si)", "length_ang": 1.746, "bond_order": 0.75, "charge": -1.18, "hydrogen_bonds_accepted": 0, "angle_from_the_leaving_atom": 117}, {"atoms": "Si2–O13", "group": "OH", "length_ang": 1.809, "bond_order": 0.49, "charge": -0.78, "hydrogen_bonds_accepted": 1, "angle_from_the_leaving_atom": 94}], "other_changing_bonds": [{"atoms": "O12–H33", "length_ang": 1.175, "bond_order": 0.45}, {"atoms": "O13–H33", "length_ang": 1.24, "bond_order": 0.39}]}, {"point": "intermediate 2", "what": "an adduct", "molecules": "Si₄H₁₇N₆O⁺ + 3 H₂O", "free_energy_at_25_C_kJ_per_mol": {"ωB97M-V": -16.6, "PBE0-D3(BJ)": -14.8, "r²SCAN-D4": -13.9, "LC-ωPBE-D3(BJ)": -21.2, "ωB97M-V in C-PCM": -24.4}, "energy_without_thermal_terms_by_ωB97M-V_kJ_per_mol": -102.6, "centre": "Si2", "centre's_charge": 1.71, "centre's_neighbours": [{"atoms": "Si2–N10", "group": "NH(Si), which leaves", "length_ang": 1.756, "bond_order": 0.7, "charge": -1.17, "hydrogen_bonds_accepted": 0}, {"atoms": "Si2–N1", "group": "NH₃", "length_ang": 1.989, "bond_order": 0.43, "charge": -0.77, "hydrogen_bonds_accepted": 0, "angle_from_the_leaving_atom": 89}, {"atoms": "Si2–N3", "group": "NH₂", "length_ang": 1.722, "bond_order": 0.82, "charge": -1.04, "hydrogen_bonds_accepted": 0, "angle_from_the_leaving_atom": 122}, {"atoms": "Si2–N4", "group": "NH(Si)", "length_ang": 1.766, "bond_order": 0.69, "charge": -1.17, "hydrogen_bonds_accepted": 1, "angle_from_the_leaving_atom": 117}, {"atoms": "Si2–O14", "group": "OH", "length_ang": 1.792, "bond_order": 0.49, "charge": -0.86, "hydrogen_bonds_accepted": 0, "angle_from_the_leaving_atom": 88}]}, {"point": "saddle 3", "what": "Between the two ends of its descents, H29 moves from O11 to N4 and H30 moves from N8 to O11.", "unstable_mode_per_cm": "906i", "that_mode_mostly_changes": ["N8–H30", "O11–H30"], "free_energy_at_25_C_kJ_per_mol": {"ωB97M-V": 7.7, "PBE0-D3(BJ)": 1.0, "r²SCAN-D4": -2.1, "LC-ωPBE-D3(BJ)": -1.0, "ωB97M-V in C-PCM": 2.6}, "energy_without_thermal_terms_by_ωB97M-V_kJ_per_mol": -72.9, "centre": "Si2", "centre's_charge": 1.71, "centre's_neighbours": [{"atoms": "Si2–N10", "group": "NH(Si), which leaves", "length_ang": 1.749, "bond_order": 0.72, "charge": -1.17, "hydrogen_bonds_accepted": 0}, {"atoms": "Si2–N1", "group": "NH₃", "length_ang": 2.01, "bond_order": 0.42, "charge": -0.76, "hydrogen_bonds_accepted": 0, "angle_from_the_leaving_atom": 89}, {"atoms": "Si2–N3", "group": "NH₂", "length_ang": 1.72, "bond_order": 0.82, "charge": -1.04, "hydrogen_bonds_accepted": 0, "angle_from_the_leaving_atom": 123}, {"atoms": "Si2–N4", "group": "NH(Si)", "length_ang": 1.779, "bond_order": 0.67, "charge": -1.16, "hydrogen_bonds_accepted": 1, "angle_from_the_leaving_atom": 118}, {"atoms": "Si2–O14", "group": "OH", "length_ang": 1.78, "bond_order": 0.51, "charge": -0.86, "hydrogen_bonds_accepted": 0, "angle_from_the_leaving_atom": 89}], "other_changing_bonds": [{"atoms": "N8–H30", "length_ang": 1.367, "bond_order": 0.37}, {"atoms": "O11–H30", "length_ang": 1.173, "bond_order": 0.47}]}, {"point": "intermediate 3", "what": "an adduct", "molecules": "Si₄H₁₇N₆O⁺ + 3 H₂O", "free_energy_at_25_C_kJ_per_mol": {"ωB97M-V": -38.4, "PBE0-D3(BJ)": -40.5, "r²SCAN-D4": -41.7, "LC-ωPBE-D3(BJ)": -43.2, "ωB97M-V in C-PCM": -43.5}, "energy_without_thermal_terms_by_ωB97M-V_kJ_per_mol": -128.0, "note": "It's the same molecule as intermediate 4, but for its conformer and any protons away from the centre, with a like group named as the one that leaves. So no saddle need be crossed between them.", "centre": "Si2", "centre's_charge": 1.73, "centre's_neighbours": [{"atoms": "Si2–N10", "group": "NH(Si), which leaves", "length_ang": 1.736, "bond_order": 0.76, "charge": -1.18, "hydrogen_bonds_accepted": 0}, {"atoms": "Si2–N1", "group": "NH₃", "length_ang": 1.979, "bond_order": 0.45, "charge": -0.76, "hydrogen_bonds_accepted": 0, "angle_from_the_leaving_atom": 91}, {"atoms": "Si2–N3", "group": "NH₂", "length_ang": 1.748, "bond_order": 0.76, "charge": -1.0, "hydrogen_bonds_accepted": 1, "angle_from_the_leaving_atom": 121}, {"atoms": "Si2–N4", "group": "NH₂(Si)", "length_ang": 1.997, "bond_order": 0.43, "charge": -0.93, "hydrogen_bonds_accepted": 0, "angle_from_the_leaving_atom": 93}, {"atoms": "Si2–O12", "group": "OH", "length_ang": 1.657, "bond_order": 0.73, "charge": -0.91, "hydrogen_bonds_accepted": 0, "angle_from_the_leaving_atom": 120}]}, {"point": "intermediate 4", "what": "an adduct", "molecules": "Si₄H₁₇N₆O⁺ + 3 H₂O", "free_energy_at_25_C_kJ_per_mol": {"ωB97M-V": -38.5, "PBE0-D3(BJ)": -39.8, "r²SCAN-D4": -40.9, "LC-ωPBE-D3(BJ)": -41.9, "ωB97M-V in C-PCM": -44.0}, "energy_without_thermal_terms_by_ωB97M-V_kJ_per_mol": -124.6, "note": "It's the same molecule as intermediate 3, but for its conformer and any protons away from the centre, with a like group named as the one that leaves. So no saddle need be crossed between them.", "centre": "Si2", "centre's_charge": 1.74, "centre's_neighbours": [{"atoms": "Si2–N10", "group": "NH₂(Si), which leaves", "length_ang": 1.977, "bond_order": 0.44, "charge": -0.94, "hydrogen_bonds_accepted": 0}, {"atoms": "Si2–N1", "group": "NH₂", "length_ang": 1.742, "bond_order": 0.77, "charge": -1.0, "hydrogen_bonds_accepted": 1, "angle_from_the_leaving_atom": 90}, {"atoms": "Si2–N3", "group": "NH₃", "length_ang": 2.018, "bond_order": 0.42, "charge": -0.76, "hydrogen_bonds_accepted": 0, "angle_from_the_leaving_atom": 176}, {"atoms": "Si2–N4", "group": "NH(Si)", "length_ang": 1.737, "bond_order": 0.74, "charge": -1.19, "hydrogen_bonds_accepted": 0, "angle_from_the_leaving_atom": 93}, {"atoms": "Si2–O12", "group": "OH", "length_ang": 1.657, "bond_order": 0.74, "charge": -0.92, "hydrogen_bonds_accepted": 0, "angle_from_the_leaving_atom": 88}]}, {"point": "saddle 4", "what": "Between the two ends of its descents, Si2–N10 breaks.", "unstable_mode_per_cm": "130i", "that_mode_mostly_changes": ["Si2–N10"], "free_energy_at_25_C_kJ_per_mol": {"ωB97M-V": -27.6, "PBE0-D3(BJ)": -29.0, "r²SCAN-D4": -27.6, "LC-ωPBE-D3(BJ)": -30.4, "ωB97M-V in C-PCM": -34.0}, "energy_without_thermal_terms_by_ωB97M-V_kJ_per_mol": -98.7, "centre": "Si2", "centre's_charge": 1.76, "centre's_neighbours": [{"atoms": "Si2–N10", "group": "NH₂(Si), which leaves", "length_ang": 2.477, "bond_order": 0.2, "charge": -0.98, "hydrogen_bonds_accepted": 0}, {"atoms": "Si2–N1", "group": "NH₃", "length_ang": 1.874, "bond_order": 0.53, "charge": -0.78, "hydrogen_bonds_accepted": 0, "angle_from_the_leaving_atom": 173}, {"atoms": "Si2–N3", "group": "NH₂", "length_ang": 1.693, "bond_order": 0.89, "charge": -1.03, "hydrogen_bonds_accepted": 0, "angle_from_the_leaving_atom": 81}, {"atoms": "Si2–N4", "group": "NH(Si)", "length_ang": 1.717, "bond_order": 0.77, "charge": -1.19, "hydrogen_bonds_accepted": 0, "angle_from_the_leaving_atom": 87}, {"atoms": "Si2–O12", "group": "OH", "length_ang": 1.657, "bond_order": 0.72, "charge": -0.88, "hydrogen_bonds_accepted": 1, "angle_from_the_leaving_atom": 84}]}, {"point": "the products' complex", "molecules": "Si₄H₁₉N₆O₂⁺ + 2 H₂O", "free_energy_at_25_C_kJ_per_mol": {"ωB97M-V": -102.7, "PBE0-D3(BJ)": -104.4, "r²SCAN-D4": -110.0, "LC-ωPBE-D3(BJ)": -105.0, "ωB97M-V in C-PCM": -107.8}, "energy_without_thermal_terms_by_ωB97M-V_kJ_per_mol": -195.4, "centre": "Si2", "centre's_charge": 1.79, "centre's_neighbours": [{"atoms": "Si2–N10", "group": "NH₂(Si), which leaves", "length_ang": 5.181, "bond_order": 0, "charge": -1.0, "hydrogen_bonds_accepted": 1}, {"atoms": "Si2–N1", "group": "NH₃", "length_ang": 1.98, "bond_order": 0.45, "charge": -0.77, "hydrogen_bonds_accepted": 0}, {"atoms": "Si2–N3", "group": "NH₃", "length_ang": 1.957, "bond_order": 0.44, "charge": -0.76, "hydrogen_bonds_accepted": 0}, {"atoms": "Si2–N4", "group": "NH(Si)", "length_ang": 1.73, "bond_order": 0.76, "charge": -1.19, "hydrogen_bonds_accepted": 0}, {"atoms": "Si2–O12", "group": "OH", "length_ang": 1.672, "bond_order": 0.71, "charge": -0.91, "hydrogen_bonds_accepted": 0}, {"atoms": "Si2–O14", "group": "OH", "length_ang": 1.654, "bond_order": 0.73, "charge": -0.94, "hydrogen_bonds_accepted": 0}]}], "another_path": {"mechanism": "associative: the centre takes a new group, and the bond breaks afterwards", "points": ["the reactants' complex", "saddle 1", "intermediate 1", "saddle 2", "intermediate 2", {"point": "saddle 5", "what": "Between the two ends of its descents, H30 moves from O11 to N1 and H32 moves from O12 to O11.", "unstable_mode_per_cm": "282i", "that_mode_mostly_changes": ["O11–H32", "O12–H32"], "free_energy_at_25_C_kJ_per_mol": {"ωB97M-V": 1.5, "PBE0-D3(BJ)": -11.1, "r²SCAN-D4": -16.1, "LC-ωPBE-D3(BJ)": -6.7, "ωB97M-V in C-PCM": 1.0}, "energy_without_thermal_terms_by_ωB97M-V_kJ_per_mol": -79.3, "centre": "Si2", "centre's_charge": 1.72, "centre's_neighbours": [{"atoms": "Si2–N10", "group": "NH(Si), which leaves", "length_ang": 1.747, "bond_order": 0.73, "charge": -1.17, "hydrogen_bonds_accepted": 0}, {"atoms": "Si2–N1", "group": "NH₂", "length_ang": 1.77, "bond_order": 0.71, "charge": -0.97, "hydrogen_bonds_accepted": 1, "angle_from_the_leaving_atom": 118}, {"atoms": "Si2–N3", "group": "NH₃", "length_ang": 2.089, "bond_order": 0.37, "charge": -0.77, "hydrogen_bonds_accepted": 0, "angle_from_the_leaving_atom": 87}, {"atoms": "Si2–N4", "group": "NH(Si)", "length_ang": 1.747, "bond_order": 0.75, "charge": -1.17, "hydrogen_bonds_accepted": 0, "angle_from_the_leaving_atom": 118}, {"atoms": "Si2–O13", "group": "OH", "length_ang": 1.751, "bond_order": 0.56, "charge": -0.87, "hydrogen_bonds_accepted": 1, "angle_from_the_leaving_atom": 95}], "other_changing_bonds": [{"atoms": "N1–H30", "length_ang": 1.621, "bond_order": 0.2}, {"atoms": "O11–H30", "length_ang": 1.039, "bond_order": 0.65}, {"atoms": "O11–H32", "length_ang": 1.295, "bond_order": 0.35}, {"atoms": "O12–H32", "length_ang": 1.137, "bond_order": 0.49}]}, {"point": "intermediate 5", "what": "an adduct", "molecules": "Si₄H₁₇N₆O⁺ + 3 H₂O", "free_energy_at_25_C_kJ_per_mol": {"ωB97M-V": -61.8, "PBE0-D3(BJ)": -66.2, "r²SCAN-D4": -66.2, "LC-ωPBE-D3(BJ)": -68.8, "ωB97M-V in C-PCM": -60.5}, "energy_without_thermal_terms_by_ωB97M-V_kJ_per_mol": -153.9, "centre": "Si2", "centre's_charge": 1.74, "centre's_neighbours": [{"atoms": "Si2–N10", "group": "NH(Si), which leaves", "length_ang": 1.76, "bond_order": 0.7, "charge": -1.18, "hydrogen_bonds_accepted": 1}, {"atoms": "Si2–N1", "group": "NH₃", "length_ang": 1.992, "bond_order": 0.43, "charge": -0.76, "hydrogen_bonds_accepted": 0, "angle_from_the_leaving_atom": 91}, {"atoms": "Si2–N3", "group": "NH₃", "length_ang": 1.985, "bond_order": 0.43, "charge": -0.74, "hydrogen_bonds_accepted": 0, "angle_from_the_leaving_atom": 91}, {"atoms": "Si2–N4", "group": "NH(Si)", "length_ang": 1.735, "bond_order": 0.77, "charge": -1.18, "hydrogen_bonds_accepted": 0, "angle_from_the_leaving_atom": 118}, {"atoms": "Si2–O12", "group": "OH", "length_ang": 1.651, "bond_order": 0.77, "charge": -0.92, "hydrogen_bonds_accepted": 0, "angle_from_the_leaving_atom": 117}]}, {"point": "saddle 6", "what": "Between the two ends of its descents, H28 moves from O14 to O11, H30 moves from O12 to O14 and H31 moves from O11 to N4.", "unstable_mode_per_cm": "900i", "that_mode_mostly_changes": ["O14–H28", "O11–H28"], "free_energy_at_25_C_kJ_per_mol": {"ωB97M-V": 8.5, "PBE0-D3(BJ)": -6.0, "r²SCAN-D4": -9.3, "LC-ωPBE-D3(BJ)": -5.3, "ωB97M-V in C-PCM": 7.3}, "energy_without_thermal_terms_by_ωB97M-V_kJ_per_mol": -67.2, "centre": "Si2", "centre's_charge": 1.74, "centre's_neighbours": [{"atoms": "Si2–N10", "group": "NH(Si), which leaves", "length_ang": 1.722, "bond_order": 0.82, "charge": -1.17, "hydrogen_bonds_accepted": 0}, {"atoms": "Si2–N1", "group": "NH₃", "length_ang": 1.961, "bond_order": 0.46, "charge": -0.76, "hydrogen_bonds_accepted": 0, "angle_from_the_leaving_atom": 91}, {"atoms": "Si2–N3", "group": "NH₃", "length_ang": 1.992, "bond_order": 0.45, "charge": -0.77, "hydrogen_bonds_accepted": 0, "angle_from_the_leaving_atom": 89}, {"atoms": "Si2–N4", "group": "NH₂(Si)", "length_ang": 1.847, "bond_order": 0.56, "charge": -0.99, "hydrogen_bonds_accepted": 0, "angle_from_the_leaving_atom": 120}, {"atoms": "Si2–O12", "group": "OH", "length_ang": 1.627, "bond_order": 0.82, "charge": -0.96, "hydrogen_bonds_accepted": 0, "angle_from_the_leaving_atom": 127}], "other_changing_bonds": [{"atoms": "N4–H31", "length_ang": 1.077, "bond_order": 0.7}, {"atoms": "O11–H28", "length_ang": 1.19, "bond_order": 0.46}, {"atoms": "O12–H30", "length_ang": 1.039, "bond_order": 0.63}, {"atoms": "O14–H28", "length_ang": 1.239, "bond_order": 0.41}, {"atoms": "O14–H30", "length_ang": 1.506, "bond_order": 0.22}]}, {"point": "intermediate 6", "what": "an adduct", "molecules": "Si₄H₁₇N₆O⁺ + 3 H₂O", "free_energy_at_25_C_kJ_per_mol": {"ωB97M-V": -16.2, "PBE0-D3(BJ)": -23.4, "r²SCAN-D4": -25.1, "LC-ωPBE-D3(BJ)": -25.5, "ωB97M-V in C-PCM": -10.0}, "energy_without_thermal_terms_by_ωB97M-V_kJ_per_mol": -106.5, "note": "It's the same molecule as intermediate 7, but for its conformer and any protons away from the centre, with a like group named as the one that leaves. So no saddle need be crossed between them.", "centre": "Si2", "centre's_charge": 1.71, "centre's_neighbours": [{"atoms": "Si2–N10", "group": "NH(Si), which leaves", "length_ang": 1.732, "bond_order": 0.78, "charge": -1.17, "hydrogen_bonds_accepted": 0}, {"atoms": "Si2–N1", "group": "NH₃", "length_ang": 1.997, "bond_order": 0.43, "charge": -0.75, "hydrogen_bonds_accepted": 0, "angle_from_the_leaving_atom": 90}, {"atoms": "Si2–N3", "group": "NH₃", "length_ang": 2.01, "bond_order": 0.42, "charge": -0.77, "hydrogen_bonds_accepted": 0, "angle_from_the_leaving_atom": 89}, {"atoms": "Si2–N4", "group": "NH₂(Si)", "length_ang": 1.879, "bond_order": 0.52, "charge": -0.96, "hydrogen_bonds_accepted": 0, "angle_from_the_leaving_atom": 115}, {"atoms": "Si2–O12", "group": "O", "length_ang": 1.588, "bond_order": 0.99, "charge": -1.08, "hydrogen_bonds_accepted": 2, "angle_from_the_leaving_atom": 131}], "imaginary_modes_counted_as_real_per_cm": ["25i"]}, {"point": "intermediate 7", "what": "an adduct", "molecules": "Si₄H₁₇N₆O⁺ + 3 H₂O", "free_energy_at_25_C_kJ_per_mol": {"ωB97M-V": -16.5, "PBE0-D3(BJ)": -24.4, "r²SCAN-D4": -25.2, "LC-ωPBE-D3(BJ)": -26.4, "ωB97M-V in C-PCM": -12.2}, "energy_without_thermal_terms_by_ωB97M-V_kJ_per_mol": -104.9, "note": "It's the same molecule as intermediate 6, but for its conformer and any protons away from the centre, with a like group named as the one that leaves. So no saddle need be crossed between them.", "centre": "Si2", "centre's_charge": 1.72, "centre's_neighbours": [{"atoms": "Si2–N10", "group": "NH₂(Si), which leaves", "length_ang": 1.881, "bond_order": 0.52, "charge": -0.96, "hydrogen_bonds_accepted": 0}, {"atoms": "Si2–N1", "group": "NH₃", "length_ang": 1.993, "bond_order": 0.43, "charge": -0.76, "hydrogen_bonds_accepted": 0, "angle_from_the_leaving_atom": 87}, {"atoms": "Si2–N3", "group": "NH₃", "length_ang": 2.009, "bond_order": 0.42, "charge": -0.77, "hydrogen_bonds_accepted": 0, "angle_from_the_leaving_atom": 87}, {"atoms": "Si2–N4", "group": "NH(Si)", "length_ang": 1.731, "bond_order": 0.78, "charge": -1.17, "hydrogen_bonds_accepted": 0, "angle_from_the_leaving_atom": 114}, {"atoms": "Si2–O12", "group": "O", "length_ang": 1.587, "bond_order": 0.99, "charge": -1.07, "hydrogen_bonds_accepted": 2, "angle_from_the_leaving_atom": 115}]}, {"point": "saddle 7", "what": "Between the two ends of its descents, Si2–N10 breaks.", "unstable_mode_per_cm": "138i", "that_mode_mostly_changes": ["Si2–N10"], "free_energy_at_25_C_kJ_per_mol": {"ωB97M-V": 1.7, "PBE0-D3(BJ)": -7.1, "r²SCAN-D4": -8.3, "LC-ωPBE-D3(BJ)": -5.2, "ωB97M-V in C-PCM": 7.0}, "energy_without_thermal_terms_by_ωB97M-V_kJ_per_mol": -82.7, "centre": "Si2", "centre's_charge": 1.76, "centre's_neighbours": [{"atoms": "Si2–N10", "group": "NH₂(Si), which leaves", "length_ang": 2.457, "bond_order": 0.2, "charge": -0.98, "hydrogen_bonds_accepted": 0}, {"atoms": "Si2–N1", "group": "NH₃", "length_ang": 1.846, "bond_order": 0.55, "charge": -0.79, "hydrogen_bonds_accepted": 0, "angle_from_the_leaving_atom": 78}, {"atoms": "Si2–N3", "group": "NH₃", "length_ang": 1.914, "bond_order": 0.48, "charge": -0.77, "hydrogen_bonds_accepted": 0, "angle_from_the_leaving_atom": 171}, {"atoms": "Si2–N4", "group": "NH(Si)", "length_ang": 1.71, "bond_order": 0.79, "charge": -1.19, "hydrogen_bonds_accepted": 0, "angle_from_the_leaving_atom": 86}, {"atoms": "Si2–O12", "group": "O", "length_ang": 1.567, "bond_order": 1.07, "charge": -1.05, "hydrogen_bonds_accepted": 2, "angle_from_the_leaving_atom": 85}]}, "the products' complex"]}, "a_third_path": {"mechanism": "associative: the centre takes a new group, and the bond breaks afterwards", "points": ["the reactants' complex", "saddle 1", "intermediate 1", "saddle 2", "intermediate 2", "saddle 5", "intermediate 5", {"point": "saddle 8", "what": "Between the two ends of its descents, H31 moves from O14 to N10 and H35 moves from O13 to O14.", "unstable_mode_per_cm": "912i", "that_mode_mostly_changes": ["O14–H35", "O13–H35"], "free_energy_at_25_C_kJ_per_mol": {"ωB97M-V": 5.3, "PBE0-D3(BJ)": -12.2, "r²SCAN-D4": -17.5, "LC-ωPBE-D3(BJ)": -9.7, "ωB97M-V in C-PCM": 4.5}, "energy_without_thermal_terms_by_ωB97M-V_kJ_per_mol": -77.5, "note": "By ωB97M-V, with the thermal terms, it lies under a neighbouring minimum, and so is no barrier from that side.", "centre": "Si2", "centre's_charge": 1.75, "centre's_neighbours": [{"atoms": "Si2–N10", "group": "NH₂(Si), which leaves", "length_ang": 1.838, "bond_order": 0.58, "charge": -1.0, "hydrogen_bonds_accepted": 0}, {"atoms": "Si2–N1", "group": "NH₃", "length_ang": 1.982, "bond_order": 0.45, "charge": -0.76, "hydrogen_bonds_accepted": 0, "angle_from_the_leaving_atom": 89}, {"atoms": "Si2–N3", "group": "NH₃", "length_ang": 1.942, "bond_order": 0.48, "charge": -0.76, "hydrogen_bonds_accepted": 0, "angle_from_the_leaving_atom": 90}, {"atoms": "Si2–N4", "group": "NH(Si)", "length_ang": 1.725, "bond_order": 0.8, "charge": -1.18, "hydrogen_bonds_accepted": 0, "angle_from_the_leaving_atom": 116}, {"atoms": "Si2–O12", "group": "OH", "length_ang": 1.638, "bond_order": 0.8, "charge": -0.92, "hydrogen_bonds_accepted": 0, "angle_from_the_leaving_atom": 116}], "other_changing_bonds": [{"atoms": "N10–H31", "length_ang": 1.128, "bond_order": 0.62}, {"atoms": "O13–H35", "length_ang": 1.213, "bond_order": 0.43}, {"atoms": "O14–H31", "length_ang": 1.474, "bond_order": 0.23}, {"atoms": "O14–H35", "length_ang": 1.207, "bond_order": 0.43}]}, {"point": "intermediate 8", "what": "an adduct", "molecules": "Si₄H₁₈N₆O²⁺ + OH⁻ + 2 H₂O", "free_energy_at_25_C_kJ_per_mol": {"ωB97M-V": 10.4, "PBE0-D3(BJ)": -4.5, "r²SCAN-D4": -7.4, "LC-ωPBE-D3(BJ)": -3.1, "ωB97M-V in C-PCM": 10.5}, "energy_without_thermal_terms_by_ωB97M-V_kJ_per_mol": -84.6, "centre": "Si2", "centre's_charge": 1.75, "centre's_neighbours": [{"atoms": "Si2–N10", "group": "NH₂(Si), which leaves", "length_ang": 1.857, "bond_order": 0.55, "charge": -0.97, "hydrogen_bonds_accepted": 0}, {"atoms": "Si2–N1", "group": "NH₃", "length_ang": 1.985, "bond_order": 0.45, "charge": -0.76, "hydrogen_bonds_accepted": 0, "angle_from_the_leaving_atom": 88}, {"atoms": "Si2–N3", "group": "NH₃", "length_ang": 1.925, "bond_order": 0.5, "charge": -0.78, "hydrogen_bonds_accepted": 0, "angle_from_the_leaving_atom": 90}, {"atoms": "Si2–N4", "group": "NH(Si)", "length_ang": 1.723, "bond_order": 0.8, "charge": -1.18, "hydrogen_bonds_accepted": 0, "angle_from_the_leaving_atom": 116}, {"atoms": "Si2–O12", "group": "OH", "length_ang": 1.635, "bond_order": 0.81, "charge": -0.92, "hydrogen_bonds_accepted": 0, "angle_from_the_leaving_atom": 116}]}, {"point": "saddle 9", "what": "Between the two ends of its descents, H30 moves from O11 to O13 and H32 moves from O12 to O11.", "unstable_mode_per_cm": "805i", "that_mode_mostly_changes": ["O11–H30", "O13–H30"], "free_energy_at_25_C_kJ_per_mol": {"ωB97M-V": 9.9, "PBE0-D3(BJ)": -6.4, "r²SCAN-D4": -11.3, "LC-ωPBE-D3(BJ)": -5.0, "ωB97M-V in C-PCM": 11.7}, "energy_without_thermal_terms_by_ωB97M-V_kJ_per_mol": -75.2, "note": "By ωB97M-V, with the thermal terms, it lies under a neighbouring minimum, and so is no barrier from that side.", "centre": "Si2", "centre's_charge": 1.74, "centre's_neighbours": [{"atoms": "Si2–N10", "group": "NH₂(Si), which leaves", "length_ang": 1.862, "bond_order": 0.55, "charge": -0.97, "hydrogen_bonds_accepted": 0}, {"atoms": "Si2–N1", "group": "NH₃", "length_ang": 1.984, "bond_order": 0.45, "charge": -0.76, "hydrogen_bonds_accepted": 0, "angle_from_the_leaving_atom": 88}, {"atoms": "Si2–N3", "group": "NH₃", "length_ang": 1.946, "bond_order": 0.48, "charge": -0.76, "hydrogen_bonds_accepted": 0, "angle_from_the_leaving_atom": 89}, {"atoms": "Si2–N4", "group": "NH(Si)", "length_ang": 1.724, "bond_order": 0.8, "charge": -1.18, "hydrogen_bonds_accepted": 0, "angle_from_the_leaving_atom": 116}, {"atoms": "Si2–O12", "group": "OH", "length_ang": 1.622, "bond_order": 0.84, "charge": -0.95, "hydrogen_bonds_accepted": 0, "angle_from_the_leaving_atom": 116}], "other_changing_bonds": [{"atoms": "O11–H30", "length_ang": 1.251, "bond_order": 0.4}, {"atoms": "O11–H32", "length_ang": 1.478, "bond_order": 0.23}, {"atoms": "O12–H32", "length_ang": 1.045, "bond_order": 0.61}, {"atoms": "O13–H30", "length_ang": 1.176, "bond_order": 0.47}]}, "intermediate 7", "saddle 7", "the products' complex"]}, "net_reaction": {"about": "That bond's reaction with the neutral reagent, between separate molecules in the continuum with no explicit water, each at 1 mol/L but for water, which is pure. Against eight measured equilibria, ωB97M-V's net reactions are 28 kJ/mol (109%) too favourable for the four in which HF replaces a borate's OH, and 6 (47%) off on average for the rest.", "smiles": "N[Si]1(N)N[SiH2]N[SiH2]N[SiH2]N1 + O >> N[SiH2]N[SiH2]N[SiH2]N[Si](N)(N)O", "free_energy_at_25_C_kJ_per_mol": {"ωB97M-V": -17.8, "PBE0-D3(BJ)": -22.6, "r²SCAN-D4": -25.4, "LC-ωPBE-D3(BJ)": -16.0, "CCSD(T)": -14.0, "ωB97M-V in C-PCM": -19.3}, "energy_without_thermal_terms_by_ωB97M-V_kJ_per_mol": -52.7}, "other_saddles_or_held_points": {"about": "These are the structures' own B3LYP-D4 energies, with no thermal terms, above the reactants' complex. None is on the paths above.", "list": [{"between": ["intermediate 8", "intermediate 4"], "is_a_saddle": true, "energy_kJ_per_mol": 21.8, "changing_bonds_ang": ["N–H 1.26", "O–H 1.26"]}, {"between": ["intermediate 7", "intermediate 5"], "is_a_saddle": true, "energy_kJ_per_mol": 26.0, "changing_bonds_ang": ["N–H 1.07", "O–H 1.05", "O–H 1.48", "O–H 1.29", "O–H 1.15"]}, {"between": ["intermediate 5", "an adduct"], "is_a_saddle": true, "energy_kJ_per_mol": 26.3, "changing_bonds_ang": ["N–H 1.08", "O–H 1.65", "O–H 1.23", "O–H 1.20"]}, {"between": ["intermediate 5", "intermediate 1"], "is_a_saddle": true, "energy_kJ_per_mol": 29.5, "changing_bonds_ang": ["N–H 1.75", "O–H 1.38", "O–H 1.09", "O–H 1.06", "O–H 1.44"]}, {"between": ["intermediate 5", "intermediate 4"], "is_a_saddle": true, "energy_kJ_per_mol": 30.6, "changing_bonds_ang": ["N–H 1.26", "O–H 1.25", "O–H 1.84"]}, {"between": ["intermediate 6", "intermediate 3"], "is_a_saddle": true, "energy_kJ_per_mol": 32.5, "changing_bonds_ang": ["N–H 1.07", "O–H 1.57", "O–H 1.25", "O–H 1.02", "O–H 1.18"]}, {"between": ["intermediate 3", "an adduct"], "is_a_saddle": true, "energy_kJ_per_mol": 45.8, "changing_bonds_ang": ["N–H 1.09", "O–H 1.19", "O–H 1.57", "O–H 1.24"]}]}, "starts_in_the_search": 10892, "series": ["Si(NH₂)₂ in a ring of NH and SiH₂, in which what changes is the ring's size", "Si(NH₂)₂–NH in the ring Si(NH₂)₂NH(SiH₂NH)₃ with each etchant"], "structures_ang": {"the separate cluster": ["N -0.972 -1.980 0.207", "Si -0.167 -1.132 -1.052", "N -0.027 -1.756 -2.649", "N -1.067 0.334 -1.237", "Si -1.996 1.265 -0.127", "N -0.983 2.306 0.817", "Si 0.700 2.142 1.166", "N 1.131 0.615 1.847", "Si 2.006 -0.684 1.114", "N 1.463 -1.007 -0.489", "H -1.987 -2.053 0.215", "H -0.551 -2.823 0.591", "H -0.854 -1.800 -3.241", "H 0.571 -2.563 -2.821", "H -0.847 0.830 -2.103", "H -2.775 0.340 0.734", "H -2.960 2.115 -0.875", "H -1.451 3.082 1.290", "H 1.017 3.260 2.091", "H 1.539 2.259 -0.052", "H 0.733 0.406 2.765", "H 3.460 -0.399 0.984", "H 1.839 -1.835 2.038", "H 2.175 -0.924 -1.214"], "the reactants' complex": ["N -1.526 -2.518 0.391", "Si -0.280 -1.342 0.286", "N -0.406 -0.730 -1.435", "N 1.318 -1.908 0.446", "Si 2.849 -1.379 -0.187", "N 3.787 -0.405 0.882", "Si 3.425 1.214 1.381", "N 1.746 1.518 1.149", "Si 0.431 1.033 2.146", "N -0.650 -0.041 1.312", "O 0.658 1.910 -1.634", "O -1.847 2.656 -0.878", "O -3.023 0.345 -1.789", "O -4.096 -1.341 0.020", "H -1.681 -2.912 1.321", "H -1.502 -3.286 -0.283", "H -1.388 -0.448 -1.663", "H -0.110 -1.412 -2.144", "H 1.406 -2.635 1.162", "H 3.671 -2.570 -0.499", "H 2.509 -0.630 -1.419", "H 4.656 -0.820 1.222", "H 4.171 2.218 0.578", "H 3.805 1.364 2.807", "H 1.490 1.902 0.231", "H 1.056 0.401 3.335", "H -0.424 2.162 2.588", "H -1.641 0.199 1.391", "H -0.230 2.296 -1.424", "H 0.915 2.290 -2.487", "H 0.149 0.144 -1.586", "H -2.363 1.883 -1.212", "H -2.257 3.433 -1.287", "H -3.511 0.327 -2.626", "H -3.541 -0.214 -1.151", "H -3.220 -1.774 0.192", "H -4.345 -0.930 0.862"], "saddle 1": ["N -1.938 -1.373 -0.152", "Si -0.700 -0.269 -0.622", "N 0.650 -1.606 -0.661", "N -0.622 0.272 -2.248", "Si 0.545 1.361 -2.910", "N 2.164 0.890 -2.531", "Si 3.140 1.399 -1.199", "N 2.890 0.476 0.253", "Si 1.590 0.670 1.375", "N 0.096 0.757 0.505", "O -2.119 -1.141 2.680", "O -3.086 1.396 2.229", "O -2.464 1.176 -0.382", "O 0.504 -3.195 1.750", "H -1.793 -2.364 -0.343", "H -2.903 -1.122 -0.355", "H 0.513 -2.230 -1.464", "H 0.656 -2.208 0.190", "H -1.398 0.010 -2.856", "H 0.315 1.374 -4.375", "H 0.405 2.733 -2.364", "H 2.486 0.039 -3.001", "H 2.771 2.809 -0.938", "H 4.570 1.258 -1.552", "H 3.663 -0.122 0.548", "H 1.645 1.933 2.151", "H 1.676 -0.478 2.312", "H -0.448 1.579 0.762", "H -0.399 -3.055 2.079", "H -1.221 -1.049 3.034", "H -4.030 1.431 2.446", "H -1.996 -1.287 1.705", "H -2.754 1.337 0.558", "H -2.277 2.048 -0.763", "H -2.786 0.494 2.504", "H 1.593 -1.209 -0.761", "H 1.064 -2.734 2.395"], "intermediate 1": ["N -2.510 -1.039 0.269", "Si -1.213 0.039 -0.154", "N -2.532 1.538 -0.231", "N -0.755 0.285 -1.815", "Si 0.262 1.523 -2.435", "N 1.966 1.271 -2.121", "Si 2.807 1.689 -0.648", "N 2.526 0.568 0.628", "Si 1.228 0.610 1.771", "N -0.314 0.906 1.045", "O -2.213 -1.680 3.006", "O -0.184 -3.160 1.937", "O -0.039 -1.442 -0.022", "O 1.971 -1.639 -1.703", "H -2.410 -2.017 0.001", "H -3.474 -0.750 0.117", "H -3.049 1.683 0.643", "H -3.230 1.372 -0.963", "H -0.743 -0.573 -2.370", "H 0.122 1.599 -3.907", "H -0.169 2.787 -1.788", "H 2.550 1.329 -2.959", "H 2.326 2.999 -0.141", "H 4.245 1.744 -0.995", "H 3.013 -0.327 0.558", "H 1.395 1.745 2.715", "H 1.307 -0.662 2.524", "H -0.731 1.773 1.381", "H 1.741 -2.116 -2.516", "H -1.887 -0.908 3.494", "H 0.618 -3.156 2.482", "H -2.382 -1.348 2.083", "H 0.732 -1.573 -0.654", "H -0.044 -2.126 0.721", "H -0.870 -2.687 2.475", "H -2.090 2.434 -0.459", "H 2.030 -0.690 -1.967"], "saddle 2": ["N -2.521 -0.711 -0.235", "Si -1.235 0.423 -0.603", "N -2.666 1.861 -0.772", "N -0.722 0.796 -2.230", "Si 0.645 0.272 -3.134", "N 2.028 0.197 -2.084", "Si 2.602 1.382 -0.943", "N 2.302 0.956 0.702", "Si 0.870 1.129 1.664", "N -0.533 1.355 0.695", "O -2.222 -1.550 2.407", "O -0.122 -2.663 1.245", "O -0.046 -0.930 -0.435", "O 2.157 -2.702 2.620", "H -2.371 -1.662 -0.573", "H -3.486 -0.453 -0.434", "H -3.236 1.943 0.076", "H -3.318 1.674 -1.540", "H -1.226 1.549 -2.697", "H 0.527 -1.090 -3.716", "H 0.786 1.239 -4.254", "H 2.697 -0.545 -2.307", "H 1.906 2.650 -1.250", "H 4.069 1.509 -1.109", "H 3.042 0.402 1.140", "H 0.925 2.333 2.537", "H 0.819 -0.058 2.554", "H -0.981 2.247 0.900", "H 2.905 -3.013 2.085", "H -2.414 -1.137 1.515", "H -1.974 -0.810 2.983", "H -0.858 -2.336 1.846", "H -0.053 -1.827 0.422", "H 0.858 -0.759 -0.771", "H 0.729 -2.671 1.772", "H -2.273 2.792 -0.946", "H 2.393 -1.794 2.871"], "intermediate 2": ["N 0.173 1.648 -2.752", "Si 0.755 1.365 -0.871", "N 1.740 2.773 -0.973", "N 1.391 -0.226 -1.302", "Si 2.520 -0.959 -0.205", "N 1.776 -1.700 1.183", "Si 0.711 -1.088 2.365", "N -0.943 -0.667 1.681", "Si -1.382 1.061 1.228", "N -0.926 1.426 -0.365", "O -1.970 -0.361 -3.197", "O -2.907 -1.611 3.531", "O -0.973 -1.798 -1.028", "O 1.196 0.978 0.823", "H 0.951 1.601 -3.417", "H -0.268 2.563 -2.888", "H 2.268 3.134 -0.185", "H 1.736 3.422 -1.754", "H 1.527 -0.458 -2.286", "H 3.627 -0.056 0.187", "H 3.131 -2.100 -0.942", "H 1.888 -2.714 1.225", "H 1.133 0.038 3.210", "H 0.382 -2.237 3.244", "H -1.665 -1.023 2.351", "H -2.863 1.042 1.291", "H -0.866 1.894 2.329", "H -1.682 1.527 -1.040", "H -1.699 -0.968 -2.470", "H -1.073 -1.235 0.814", "H -1.967 -0.910 -3.996", "H -2.497 -1.976 4.331", "H -3.473 -0.893 3.854", "H -0.523 0.939 -3.041", "H -0.101 -1.333 -1.143", "H -0.780 -2.740 -1.148", "H 1.652 1.643 1.356"], "saddle 3": ["N 0.405 1.289 -2.329", "Si 0.927 1.106 -0.396", "N 1.907 2.512 -0.533", "N 1.622 -0.490 -0.767", "Si 2.730 -1.156 0.408", "N 1.919 -1.927 1.733", "Si 0.676 -1.383 2.784", "N -0.851 -0.986 1.930", "Si -1.320 0.707 1.569", "N -0.770 1.175 0.021", "O -0.581 -2.030 -0.364", "O -3.917 0.837 -1.486", "O -1.984 -0.927 -2.294", "O 1.309 0.757 1.307", "H 1.201 1.236 -2.972", "H -0.068 2.177 -2.524", "H 2.393 2.913 0.263", "H 1.899 3.143 -1.329", "H 1.853 -0.705 -1.738", "H 3.775 -0.200 0.841", "H 3.435 -2.267 -0.292", "H 2.071 -2.936 1.776", "H 1.041 -0.283 3.697", "H 0.315 -2.566 3.609", "H -1.629 -1.481 2.380", "H -2.806 0.674 1.520", "H -0.915 1.574 2.695", "H -1.489 1.276 -0.692", "H 0.287 -1.551 -0.600", "H -0.786 -1.582 0.701", "H -1.233 -1.670 -1.042", "H -4.026 0.833 -0.521", "H -3.702 1.758 -1.701", "H -0.252 0.544 -2.596", "H -2.413 -1.528 -2.921", "H -2.689 -0.295 -2.009", "H 1.666 1.453 1.873"], "intermediate 3": ["N -0.308 2.097 0.861", "Si 0.064 0.172 0.587", "N -0.531 -0.151 2.198", "N 0.281 -1.791 0.293", "Si 0.321 -2.378 -1.431", "N 1.093 -1.306 -2.509", "Si 2.801 -1.016 -2.565", "N 3.480 -1.307 -1.005", "Si 3.186 -0.424 0.454", "N 1.744 0.505 0.298", "O -2.566 2.202 -1.471", "O -1.007 0.098 -0.676", "O -3.278 2.346 1.153", "O -3.340 -0.215 2.064", "H -1.302 2.281 1.075", "H -0.088 2.660 0.033", "H -2.345 -0.282 2.094", "H -0.246 -1.018 2.652", "H -0.551 -2.215 0.725", "H -1.086 -2.619 -1.792", "H 1.088 -3.640 -1.367", "H 0.502 -0.560 -2.879", "H 2.965 0.378 -3.048", "H 3.505 -1.938 -3.489", "H 4.217 -2.015 -0.968", "H 3.069 -1.407 1.564", "H 4.286 0.522 0.769", "H -1.523 0.882 -0.981", "H -0.468 0.599 2.886", "H -3.614 -0.841 1.377", "H 1.060 -2.182 0.837", "H -3.276 1.892 -2.053", "H 0.240 2.495 1.631", "H -3.916 2.921 1.600", "H -3.427 1.431 1.506", "H -2.988 2.330 -0.587", "H 1.955 1.495 0.165"], "intermediate 4": ["N 1.826 -0.194 0.853", "Si 0.101 -0.307 0.642", "N 0.028 -1.315 2.388", "N -0.656 -1.630 -0.189", "Si -0.013 -2.648 -1.425", "N -1.199 -2.864 -2.659", "Si -2.249 -1.606 -3.201", "N -1.418 -0.083 -3.214", "Si -1.288 1.065 -1.953", "N 0.223 0.801 -0.991", "O -0.156 1.551 3.837", "O -0.898 0.850 1.282", "O 1.153 3.399 0.048", "O 2.095 2.168 2.367", "H 2.299 -0.902 1.412", "H 2.108 1.298 1.879", "H 0.551 -2.196 2.352", "H 0.393 -0.782 3.184", "H -1.440 -2.051 0.315", "H 0.373 -4.002 -0.954", "H 1.212 -1.952 -1.898", "H -1.265 -3.778 -3.109", "H -2.721 -1.953 -4.562", "H -3.412 -1.413 -2.301", "H -0.789 0.063 -4.008", "H -2.440 0.942 -1.049", "H -1.154 2.434 -2.496", "H 0.694 1.894 3.471", "H -0.936 -1.563 2.633", "H -0.603 2.323 4.218", "H -0.790 1.071 2.236", "H 2.990 2.296 2.715", "H 2.409 0.026 0.047", "H 1.871 3.824 -0.445", "H 0.595 1.723 -0.686", "H 1.566 3.091 0.887", "H 0.939 0.421 -1.623"], "saddle 4": ["N -1.361 -1.330 1.144", "Si 0.197 -0.689 0.325", "N 1.241 -1.743 1.140", "N -0.199 -0.936 -1.328", "Si -1.398 -0.110 -2.259", "N -0.889 1.386 -2.970", "Si -0.443 2.856 -2.197", "N 0.983 2.600 -1.213", "Si 2.329 1.569 -1.593", "N 2.363 0.212 -0.473", "O -1.607 -4.094 0.297", "O -0.065 0.872 0.815", "O -1.020 -1.022 4.010", "O 0.113 1.437 3.507", "H -1.532 -2.324 0.897", "H -1.324 -1.261 2.182", "H 0.884 -2.477 1.748", "H 2.846 0.427 0.405", "H 0.502 -1.445 -1.868", "H -1.838 -0.981 -3.371", "H -2.498 0.189 -1.312", "H -0.629 1.327 -3.957", "H -1.507 3.323 -1.276", "H -0.213 3.872 -3.252", "H 1.236 3.415 -0.644", "H 3.573 2.366 -1.474", "H 2.184 0.996 -2.944", "H -2.495 -4.483 0.316", "H 2.244 -1.802 1.016", "H -1.365 -4.094 -0.643", "H -0.613 -0.123 3.947", "H 0.321 1.572 0.236", "H -2.190 -0.805 0.846", "H -1.826 -0.898 4.534", "H 1.050 1.494 3.751", "H 0.110 1.307 2.530", "H 2.836 -0.604 -0.872"], "the products' complex": ["N -2.343 -1.012 -0.928", "Si -1.724 -0.924 0.951", "N -1.224 -0.928 2.843", "N -1.275 0.735 0.749", "Si -0.263 1.828 1.624", "N 1.136 1.034 2.260", "Si 2.360 0.124 1.431", "N 2.156 0.231 -0.275", "Si 2.530 1.525 -1.342", "N 1.112 2.032 -2.221", "O -0.362 -0.214 -2.934", "O -3.244 -1.368 1.491", "O 0.779 -2.280 -1.608", "O -0.613 -2.126 0.715", "H -2.611 -1.967 -1.187", "H -1.633 -0.713 -1.621", "H -1.823 -0.335 3.426", "H -0.254 -0.624 2.993", "H 0.834 -3.112 -2.101", "H 0.047 2.912 0.657", "H -0.925 2.431 2.810", "H 1.386 1.324 3.209", "H 3.678 0.660 1.859", "H 2.299 -1.315 1.785", "H 1.771 -0.614 -0.708", "H 3.121 2.584 -0.485", "H 3.494 1.141 -2.403", "H 1.298 2.536 -3.092", "H -1.301 -1.876 3.222", "H -0.561 -0.181 -3.881", "H -0.179 -2.232 -0.167", "H -3.945 -1.529 0.845", "H 0.170 0.610 -2.729", "H -3.168 -0.428 -1.101", "H 0.393 -1.616 -2.232", "H -1.528 1.132 -0.155", "H 0.409 2.556 -1.695"], "saddle 5": ["N -2.198 -0.407 -0.683", "Si -0.709 0.548 -0.626", "N -1.989 2.194 -0.500", "N -0.018 1.306 -2.040", "Si 1.389 0.870 -2.929", "N 2.680 0.460 -1.843", "Si 3.162 1.205 -0.350", "N 2.662 0.345 1.062", "Si 1.143 0.342 1.900", "N -0.109 1.027 0.943", "O -2.960 -0.966 1.803", "O -1.490 -2.792 2.445", "O 0.251 -0.913 -0.725", "O -0.299 -3.289 0.261", "H -2.077 -1.333 -1.094", "H -3.019 0.017 -1.113", "H -2.630 2.123 0.296", "H -2.574 2.307 -1.333", "H -0.383 2.218 -2.309", "H 1.229 -0.316 -3.810", "H 1.691 2.041 -3.796", "H 3.305 -0.278 -2.178", "H 2.569 2.560 -0.330", "H 4.643 1.262 -0.320", "H 3.333 -0.353 1.393", "H 1.192 1.179 3.132", "H 0.897 -1.057 2.335", "H -0.476 1.886 1.347", "H 0.539 -3.763 0.377", "H -2.668 -0.715 0.837", "H -2.787 -0.182 2.348", "H -2.173 -1.922 2.183", "H -0.832 -2.471 3.086", "H 1.207 -0.786 -0.844", "H -0.966 -3.026 1.579", "H -1.480 3.075 -0.384", "H -0.057 -2.392 -0.122"], "intermediate 5": ["N -0.373 -3.090 -0.292", "Si 0.082 -1.214 0.198", "N 0.570 0.619 0.782", "N 1.484 -1.292 -0.820", "Si 2.876 -0.297 -1.092", "N 2.403 1.217 -1.777", "Si 1.141 1.498 -2.929", "N -0.451 1.445 -2.249", "Si -1.501 0.089 -2.103", "N -1.415 -0.619 -0.511", "O 0.414 -0.054 3.846", "O 0.028 -1.736 1.763", "O -1.496 1.846 3.451", "O -2.802 1.308 1.115", "H 0.342 -3.755 0.021", "H -1.248 -3.388 0.151", "H -0.159 1.008 1.387", "H 0.672 1.271 -0.002", "H 1.575 -2.167 -1.338", "H 3.747 -1.104 -1.983", "H 3.618 0.024 0.153", "H 2.946 2.034 -1.491", "H 1.377 2.838 -3.512", "H 1.180 0.432 -3.956", "H -0.759 2.298 -1.776", "H -2.918 0.475 -2.309", "H -1.089 -0.871 -3.157", "H 0.234 -0.493 4.691", "H 1.436 0.669 1.328", "H -0.280 0.650 3.761", "H -2.318 0.637 0.570", "H 0.181 -1.114 2.518", "H -0.494 -3.233 -1.300", "H -1.140 2.742 3.354", "H -1.987 1.669 2.609", "H -3.680 0.925 1.261", "H -2.197 -1.265 -0.364"], "saddle 6": ["N 1.662 -0.589 0.697", "Si 0.581 0.803 -0.164", "N -0.604 2.139 -1.046", "N -0.476 -0.516 -0.909", "Si -1.985 -1.051 -0.045", "N -1.585 -1.777 1.444", "Si -1.525 -1.066 3.030", "N 0.016 -0.405 3.456", "Si 0.604 1.158 3.016", "N 0.165 1.479 1.363", "O -0.770 0.485 -3.407", "O 1.847 1.195 -1.110", "O 1.417 -2.653 -1.372", "O 1.472 1.380 -3.614", "H 1.920 -1.317 0.016", "H 1.211 -1.076 1.482", "H -0.783 1.916 -2.035", "H -0.167 3.066 -1.025", "H 0.107 -1.364 -1.076", "H -2.620 -1.998 -0.980", "H -2.770 0.177 0.170", "H -1.239 -2.739 1.384", "H -1.854 -2.116 4.017", "H -2.519 0.030 3.009", "H 0.590 -0.954 4.098", "H 2.069 1.145 3.241", "H -0.009 2.269 3.783", "H 0.324 0.912 -3.600", "H -1.526 2.245 -0.610", "H 1.716 1.354 -2.128", "H -0.709 -0.207 -1.915", "H -1.031 -0.077 -4.150", "H 2.544 -0.204 1.051", "H 1.190 -3.570 -1.152", "H 1.739 -2.682 -2.286", "H 1.409 2.287 -3.946", "H -0.411 2.319 1.313"], "intermediate 6": ["N 1.204 -0.621 0.828", "Si 0.381 0.802 -0.305", "N -0.642 2.119 -1.428", "N -0.764 -0.524 -0.985", "Si -2.288 -0.974 -0.070", "N -1.921 -1.527 1.494", "Si -1.992 -0.654 3.000", "N -0.489 0.065 3.455", "Si 0.162 1.530 2.807", "N -0.205 1.608 1.112", "O 0.950 -2.720 -1.537", "O 1.712 1.014 -1.144", "O 1.464 1.638 -3.716", "O 3.064 -1.085 -1.993", "H 1.468 -1.442 0.275", "H 0.640 -0.970 1.610", "H -0.500 1.942 -2.429", "H -0.265 3.059 -1.267", "H -0.199 -1.394 -1.161", "H -2.896 -2.019 -0.915", "H -3.073 0.271 -0.019", "H -1.591 -2.494 1.559", "H -2.384 -1.600 4.066", "H -2.998 0.411 2.787", "H 0.023 -0.377 4.220", "H 1.617 1.515 3.093", "H -0.442 2.755 3.384", "H 0.641 -3.233 -2.299", "H -1.654 2.185 -1.270", "H 2.586 -0.258 -1.672", "H -1.055 -0.255 -1.936", "H 1.754 -2.227 -1.849", "H 2.083 -0.274 1.224", "H 1.594 1.398 -2.752", "H 1.452 0.790 -4.182", "H 3.331 -0.891 -2.903", "H -0.768 2.437 0.917"], "intermediate 7": ["N 0.729 1.281 0.549", "Si 0.376 -0.671 0.350", "N -0.170 -2.578 0.033", "N 1.269 -0.709 -1.132", "Si 2.416 0.353 -1.889", "N 1.584 1.738 -2.504", "Si 0.019 1.728 -3.234", "N -1.288 1.629 -2.086", "Si -2.085 0.247 -1.498", "N -1.440 -0.223 0.154", "O 1.490 -3.300 2.892", "O 0.841 -0.975 1.837", "O -1.825 1.715 2.193", "O -0.492 0.047 3.852", "H 0.118 1.696 1.261", "H 1.682 1.419 0.896", "H -0.626 -2.792 -0.861", "H -0.794 -2.915 0.773", "H 1.274 -1.617 -1.596", "H 3.057 -0.470 -2.943", "H 3.453 0.858 -0.956", "H 2.084 2.628 -2.490", "H -0.134 2.982 -4.001", "H -0.113 0.523 -4.083", "H -1.600 2.522 -1.694", "H -3.519 0.481 -1.249", "H -1.819 -0.922 -2.353", "H 0.670 -3.666 3.252", "H 0.660 -3.178 0.085", "H 1.220 -2.423 2.480", "H -1.670 0.543 0.837", "H 0.065 -0.340 3.104", "H 0.627 1.860 -0.292", "H -2.744 1.890 2.444", "H -1.436 1.167 2.926", "H 0.139 0.478 4.448", "H -2.019 -1.003 0.496"], "saddle 7": ["N 0.141 1.287 0.548", "Si 0.948 -0.363 0.361", "N 2.698 0.412 0.348", "N 0.932 -0.920 -1.255", "Si 1.182 -0.102 -2.764", "N -0.281 0.326 -3.577", "Si -1.523 1.427 -3.117", "N -2.089 1.035 -1.514", "Si -2.503 -0.537 -0.909", "N -1.429 -0.981 0.413", "O -1.223 1.408 2.985", "O 1.079 -1.269 1.633", "O -0.506 -1.105 3.726", "O 3.309 -1.611 3.053", "H -0.374 1.362 1.466", "H -0.577 1.418 -0.190", "H 2.925 0.858 1.246", "H 3.398 -0.326 0.214", "H 0.468 -1.826 -1.357", "H 1.932 1.125 -2.400", "H 1.948 -0.957 -3.696", "H -0.470 -0.199 -4.433", "H -1.051 2.831 -3.034", "H -2.579 1.328 -4.155", "H -2.608 1.802 -1.074", "H -3.908 -0.511 -0.438", "H -2.307 -1.546 -1.968", "H -1.065 0.489 3.328", "H 2.875 1.114 -0.381", "H -2.182 1.473 2.858", "H -1.736 -0.655 1.334", "H 2.486 -1.497 2.500", "H 0.772 2.095 0.500", "H -1.199 -1.776 3.642", "H 0.082 -1.226 2.919", "H 3.748 -2.393 2.686", "H -1.313 -1.994 0.502"], "saddle 8": ["N -0.409 -2.988 -0.241", "Si 0.130 -1.161 0.308", "N 0.616 0.631 0.876", "N 1.438 -1.222 -0.815", "Si 2.843 -0.242 -1.116", "N 2.359 1.279 -1.773", "Si 1.080 1.536 -2.906", "N -0.508 1.467 -2.196", "Si -1.538 0.119 -2.040", "N -1.471 -0.531 -0.339", "O 0.247 -0.225 4.047", "O 0.097 -1.735 1.841", "O -1.128 1.681 2.879", "O -2.634 1.355 1.021", "H 0.322 -3.659 0.020", "H -1.257 -3.304 0.240", "H -0.033 1.044 1.588", "H 0.676 1.307 0.107", "H 1.491 -2.083 -1.360", "H 3.669 -1.054 -2.041", "H 3.614 0.052 0.117", "H 2.884 2.102 -1.473", "H 1.265 2.873 -3.506", "H 1.111 0.451 -3.912", "H -0.854 2.344 -1.797", "H -2.962 0.458 -2.222", "H -1.090 -0.969 -2.926", "H -0.265 -0.641 4.756", "H 1.533 0.640 1.335", "H -0.311 0.546 3.723", "H -1.936 0.277 0.296", "H 0.196 -1.160 2.650", "H -0.574 -3.119 -1.246", "H -0.985 2.621 3.056", "H -1.940 1.557 1.987", "H -3.489 1.023 1.331", "H -2.186 -1.269 -0.272"], "intermediate 8": ["N -0.369 -3.008 -0.247", "Si 0.122 -1.177 0.343", "N 0.512 0.614 0.929", "N 1.455 -1.198 -0.748", "Si 2.836 -0.170 -1.006", "N 2.322 1.325 -1.700", "Si 1.077 1.515 -2.881", "N -0.534 1.401 -2.229", "Si -1.527 0.028 -2.091", "N -1.494 -0.592 -0.361", "O 0.059 -0.326 4.081", "O 0.054 -1.774 1.865", "O -1.145 1.594 2.882", "O -2.768 1.473 0.920", "H 0.368 -3.666 0.033", "H -1.224 -3.347 0.206", "H -0.164 1.012 1.654", "H 0.560 1.297 0.166", "H 1.553 -2.057 -1.290", "H 3.725 -0.960 -1.890", "H 3.546 0.163 0.253", "H 2.797 2.172 -1.383", "H 1.231 2.848 -3.499", "H 1.182 0.413 -3.863", "H -0.923 2.272 -1.857", "H -2.955 0.316 -2.312", "H -1.015 -1.077 -2.918", "H 0.936 -0.024 4.361", "H 1.423 0.653 1.400", "H -0.411 0.502 3.696", "H -1.937 0.191 0.213", "H 0.124 -1.203 2.686", "H -0.499 -3.136 -1.257", "H -0.892 2.492 3.141", "H -2.184 1.579 1.763", "H -3.641 1.192 1.233", "H -2.201 -1.338 -0.290"], "saddle 9": ["N -0.360 -3.008 -0.242", "Si 0.133 -1.179 0.346", "N 0.520 0.647 0.897", "N 1.462 -1.194 -0.752", "Si 2.847 -0.174 -1.011", "N 2.338 1.314 -1.723", "Si 1.090 1.492 -2.903", "N -0.520 1.392 -2.243", "Si -1.521 0.027 -2.093", "N -1.485 -0.588 -0.361", "O 0.031 -0.358 3.982", "O 0.072 -1.732 1.869", "O -1.166 1.535 3.058", "O -2.761 1.483 0.972", "H 0.377 -3.664 0.039", "H -1.214 -3.344 0.216", "H -0.152 1.023 1.602", "H 0.555 1.324 0.126", "H 1.560 -2.057 -1.288", "H 3.741 -0.974 -1.881", "H 3.550 0.171 0.249", "H 2.821 2.163 -1.425", "H 1.246 2.817 -3.539", "H 1.186 0.377 -3.871", "H -0.906 2.271 -1.886", "H -2.948 0.327 -2.309", "H -1.022 -1.088 -2.914", "H 0.919 -0.078 4.249", "H 1.430 0.703 1.368", "H -0.574 0.657 3.570", "H -1.919 0.188 0.218", "H 0.107 -1.141 2.731", "H -0.493 -3.142 -1.251", "H -0.857 2.374 3.428", "H -2.239 1.556 1.825", "H -3.655 1.214 1.232", "H -2.192 -1.334 -0.286"]}, "run_times": ["search by a learned potential (OrbMol-v2) plus a model of solvation (37 atoms): 1,360 s on 32 vCPUs (AMD EPYC).", "convergence of saddles, with the descents to their ends, by B3LYP-D4 in C-PCM water, in PySCF, 14 runs (37 atoms): 624 to 1,625 s each on 16 vCPUs (AMD EPYC, Intel Xeon).", "relaxation of the lowest candidates by B3LYP-D4 in C-PCM water, in PySCF, 11 runs (37 atoms): 79 to 1,001 s each on 16 vCPUs (AMD EPYC, Intel Xeon).", "vibrations by B3LYP-D4 in C-PCM water, in PySCF, 20 runs (27 to 37 atoms): 599 to 2,804 s each on 32 vCPUs (AMD EPYC, Intel Xeon).", "def2-TZVPD single points in PySCF, in four functionals in SMD water, and in ωB97M-V also in C-PCM and a vacuum, 22 runs (37 atoms): 997 to 1,525 s each on 8 vCPUs (AMD EPYC, Intel Xeon).", "search by a learned potential (OrbMol-v2) plus a model of solvation, 3 runs (13 to 27 atoms): 130 to 622 s each on 16 vCPUs (AMD EPYC).", "relaxation of the lowest candidates by B3LYP-D4 in C-PCM water, in PySCF, 2 runs (24 to 27 atoms): 290 to 488 s each on 8 vCPUs (AMD EPYC, Intel Xeon).", "vibrations by B3LYP-D4 in C-PCM water, in PySCF (24 atoms): 806 s on 16 vCPUs (AMD EPYC).", "relaxation of the lowest candidates by B3LYP-D4 in C-PCM water, in PySCF, 2 runs (3 to 13 atoms): 17 to 107 s each on 4 vCPUs (AMD EPYC).", "vibrations by B3LYP-D4 in C-PCM water, in PySCF, 2 runs (3 to 13 atoms): 7 to 149 s each on 4 vCPUs (AMD EPYC, Intel Xeon).", "search by a learned potential (OrbMol-v2) plus a model of solvation (3 atoms): 10 s on 4 vCPUs (AMD EPYC).", "def2-TZVPD single points in PySCF, in four functionals in SMD water, and in ωB97M-V also in C-PCM and a vacuum, 4 runs (3 to 27 atoms): 18 to 1,074 s each on 4 vCPUs (AMD EPYC)."]}